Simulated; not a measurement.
{"formula": "Zr2TiZn5", "space_group": "I4/mmm", "property": "orbital make-up of the electronic states", "method": {"name": "r²SCAN, with Löwdin's projections of the states", "program": "our DFT code", "known_error": "In our tests on 61 crystals, our DFT code and VASP agreed within 0.05 eV on a centre and 1 point on a share nine times in ten, but another choice of orbitals often changes a share by 10 to 60% of itself, and typically moves a centre by 0.1 eV, or by 0.3 for an early metal's d and 0.7 for a metal's p."}, "notes": ["Our DFT code projects the states on free atoms' orbitals, made orthogonal by Löwdin's method, and our own script averages over energy, so counts and shares are approximate.", "A shell's centre is the mean energy of the middle 80% of its filled states, over all its element's atoms, and its marks are the means around their 10% and 90% points. Its count includes its share of the bonds, so a formally empty shell has one too.", "In our tests against measurement (in arXiv:1505.05245 and arXiv:2007.11150), r²SCAN put the d states of Zn and Cd 1.6 to 3.2 eV too high.", "Energies are from the Fermi level, and states are counted down to −17 eV. A shell may have gaps between its marks, so its centre is a mean and needn't be a level. Weight in a distant band can pull a mark far out, and the centre too.", "Densities of states are of both spins, and are converged to about 5%, except beside narrow peaks and in dips. Those at the Fermi level are averaged over about 0.1 eV, so beside a steep edge they take in its tail.", "The rest of the states lies in shells that aren't named, such as most elements' outer s, or in no orbital, as between the atoms. Most metals' empty p shells aren't projected on, so their neighbours' counts and shares take in part of that weight."], "structure": {"cell": {"a": 4.412, "c": 13.395}, "sites": [["Zr", "4e", 0, 0, 0.2552], ["Ti", "2a", 0, 0, 0], ["Zn", "2b", 0, 0, 0.5], ["Zn", "8g", 0, 0.5, 0.1103]], "relaxed_in": "r²SCAN", "starting_structure": "a calculated one from the Alexandria database"}, "values": {"filled_shells": {"Zr 4d": {"electrons_per_atom": 3.6, "centre_eV": -1.77, "lower_mark_eV": -4.9, "upper_mark_eV": -0.3}, "Ti 3d": {"electrons_per_atom": 3.4, "centre_eV": -1.75, "lower_mark_eV": -5.3, "upper_mark_eV": -0.4}, "Zn 3d": {"electrons_per_atom": 9.9, "centre_eV": -7.62, "lower_mark_eV": -8.1, "upper_mark_eV": -7.2}}, "states_at_the_fermi_level_per_eV_per_atom": 0.36, "mean_states_per_eV_per_atom_in_ranges_from_the_fermi_level": {"−1.5 to 0 eV": 0.61, "−0.3 to 0 eV": 0.39, "0 to 0.3 eV": 0.41, "0 to 1.5 eV": 0.73}, "shares_at_the_fermi_level_percent": {"Zr 4d": 54, "Ti 3d": 26, "Zn 3d": 2, "the rest": 18}, "states_at_the_fermi_level_per_eV_per_atom_of_its_element": {"Zr 4d": 0.78, "Ti 3d": 0.75, "Zn 3d": 0.009}}, "ground_state": {"method": "r²SCAN", "program": "our DFT code", "energy_above_hull_meV_per_atom": 97, "magnetic_order": "none"}, "notes_on_the_results": {"notes": ["Within 1.5 eV of the Fermi level the density of states, per eV and atom and averaged over about 0.1 eV, is highest (1.05) at +0.90 eV. Within 1.5 eV of the Fermi level it is lowest (0.35) at −0.05 eV."]}, "run_times": {"this_property": ["Our DFT code, r²SCAN single point with density of states (8 atoms, 9×9×9 k-mesh, 16×16×16 k-mesh for the density of states): 16 s on 16 vCPUs (AMD EPYC)."]}}